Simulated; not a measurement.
{"formula": "LaMg3", "space_group": "Fm-3m", "property": "orbital make-up of the electronic states", "method": {"name": "r²SCAN, with Löwdin's projections of the states", "program": "our DFT code", "known_error": "In our tests on 61 crystals, our DFT code and VASP agreed within 0.05 eV on a centre and 1 point on a share nine times in ten, but another choice of orbitals often changes a share by 10 to 60% of itself, and typically moves a centre by 0.1 eV, or by 0.3 for an early metal's d and 0.7 for a metal's p."}, "notes": ["Our DFT code projects the states on free atoms' orbitals, made orthogonal by Löwdin's method, and our own script averages over energy, so counts and shares are approximate.", "A shell's centre is the mean energy of the middle 80% of its filled states, over all its element's atoms, and its marks are the means around their 10% and 90% points. Its count includes its share of the bonds, so a formally empty shell has one too.", "Energies are from the Fermi level, and states are counted down to −12 eV, or −17 for La 5d. A shell may have gaps between its marks, so its centre is a mean and needn't be a level. Weight in a distant band can pull a mark far out, and the centre too.", "Densities of states are of both spins, and are converged to about 5%, except beside narrow peaks and in dips. Those at the Fermi level are averaged over about 0.1 eV, so beside a steep edge they take in its tail.", "The d shell of La is wide enough to take in part of the neighbours' states, so its weight in the filled states and at the Fermi level can be too high.", "The f shell of La is empty in the free atom, so its count is mixed in from other states, and its weight in the filled states and at the Fermi level depends much on the projection."], "caution": "Some of these results are doubtful; see the notes after them.", "values": {"filled_shells": {"La 5d": {"electrons_per_atom": 3.6, "centre_eV": -1.45, "lower_mark_eV": -3.0, "upper_mark_eV": -0.4}, "La 4f": {"electrons_per_atom": 0.1, "centre_eV": -0.68, "lower_mark_eV": -1.8, "upper_mark_eV": -0.1}}, "states_at_the_fermi_level_per_eV_per_atom": 0.47, "mean_states_per_eV_per_atom_in_ranges_from_the_fermi_level": {"−1.5 to 0 eV": 0.6, "−0.3 to 0 eV": 0.47, "0 to 0.3 eV": 0.53, "0 to 1.5 eV": 0.61}, "shares_at_the_fermi_level_percent": {"La 5d": 54, "La 4f": 6, "the rest": 40}, "states_at_the_fermi_level_per_eV_per_atom_of_its_element": {"La 5d": 1.02, "La 4f": 0.12}}, "structure": {"cell": {"a": 7.501}, "sites": [["La", "4a", 0, 0, 0], ["Mg", "4b", 0.5, 0.5, 0.5], ["Mg", "8c", 0.25, 0.25, 0.25]], "relaxed_in": "r²SCAN", "starting_structure": "a measured one from the Crystallography Open Database"}, "ground_state": {"method": "r²SCAN", "program": "our DFT code", "energy_above_hull_meV_per_atom": 0, "magnetic_order": "none"}, "notes_on_the_results": {"notes": ["Within 1.5 eV of the Fermi level the density of states, per eV and atom and averaged over about 0.1 eV, is highest (1.33) at −0.85 eV. It stays above half of that from −1.08 to −0.68 eV. Within 1.5 eV of the Fermi level it is lowest (0.25) at +0.45 eV.", "The rest of the states lies in shells that aren't named, such as most elements' outer s, or in no orbital, as between the atoms. At the Fermi level it is so large that the named shells are a poor description. Most metals' empty p shells aren't projected on, so their neighbours' counts and shares take in part of that weight.", "The remaining notes are on the crystal's structure and ground state.", "Learned potentials relaxed some other structures of this formula and put them higher, and DFT didn't calculate them, so one may still be lower."]}, "run_times": {"this_property": ["Our DFT code, r²SCAN single point with density of states (4 atoms, 8×8×8 k-mesh, 15×15×15 k-mesh for the density of states): 9 s on 4 vCPUs (Intel Xeon)."]}}